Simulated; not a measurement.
{"material": "amorphous Ge₁₉Te₇₃Se₈", "family": "infrared chalcogenide glasses", "design": {"base": "Te", "second": "Ge", "second_percent": 19, "third": "Se", "third_percent": 8, "fourth": null, "fourth_percent": 0}, "nominal_atomic_percent": {"Ge": 19.0, "Se": 8.0, "Te": 73.0}, "method": "One cell of this glass, which learned potentials quenched from the melt and DFT then relaxed. One cell's values scatter about the glass's. The melts were cooled under a load, which was chosen to bring six trial glasses near their measured densities. So fast a quench leaves more disorder than a real glass has, and the composition may really crystallise or unmix. VASP then calculated the cells in r²SCAN+rVV10 at one k-point, without spin. A cell counts as relaxed if no force is over 0.15 eV/Å. A learned potential proposes how the ions follow a strain or a field, and directions in which it slides are pinned. That can leave one cell's modulus a fifth too high. The moduli are Voigt's averages, an upper bound. Neighbours are counted within 0.4 Å of the sum of their covalent radii but not across four-membered rings, and their means are over the atoms. The mean bond length averages each kind of bond's median. The formation energy is from the elements' crystals and molecules, whose runs had their own cutoff and k-meshes, with no correction. The electrons' responses are plain r²SCAN's. The spectrum is of independent electrons on a finer mesh, with the empty bands raised by HSE06's shift. Tauc's line is fitted where α is 100,000 to 400,000 per cm. The index is at 1550 nm, from that spectrum alone. The index leaves out the defects' absorption, below the Tauc gap or under 0.25 eV in r²SCAN. A nearly gapless cell's index can be a fifth from the others'.", "check_against_measurements": {"summary": "Against measurements on chalcogenide films and glasses, this method's mean error, and its root-mean-square error in a change, were: density 3% low and 4% (32 cases, and 1 with no value); Young's modulus 14% low and 20% (32 cases); index 7% high and 11% (18 cases); dielectric constant κ 4% high and 24% (8 cases, and 2 with no value); Tauc gap 22% low and 29% (27 cases). Over amorphous materials of all sorts, they were 1% high and 2% for 50 bond lengths, and 1% high and 13% for 53 coordination numbers. Between like materials the Tauc gap did no better than predicting no change. There were too few cases to judge dielectric constant κ. No formation energy or thermal conductivity was compared.", "properties": {"density": {"bar": "met", "least_change_taken_as_resolved": "10%"}, "Young's modulus": {"bar": "missed, with an error in a change of 20%, against a bar of 13% and 44% for predicting no change", "least_change_taken_as_resolved": "22%"}, "refractive index": {"bar": "missed, with an error in a change of 11%, against a bar of 3.5% and 22% for predicting no change", "least_change_taken_as_resolved": "13%"}, "mean bond length": {"bar": "missed, with an error in a change of 2.7% among films, against a bar of 2% and 22% for predicting no change", "least_change_taken_as_resolved": "4%"}, "mean coordination number": {"bar": "missed, with an error in a change of 13% (15% among films), against a bar of 10% and 69% for predicting no change", "least_change_taken_as_resolved": "17%"}}, "failed": {"Tauc gap, between like materials": "an error in a change of 29%, against a bar of 9% and 24% for predicting no change"}}, "atoms_in_the_cell": {"Ge": 19, "Se": 8, "Te": 73}, "density_g_per_cm3": 5.191, "youngs_modulus_gpa": 16.065, "mean_coordination": 2.46, "mean_bond_length_angstrom": 2.664, "formation_energy_ev_per_atom": 0.055, "refractive_index": 4.02, "tauc_gap_ev": 0.682, "bulk_modulus_gpa": 13.184, "shear_modulus_gpa": 6.194, "hse06_gap_between_levels_at_gamma_ev": 0.856, "failures": ["It gave no response to a field. The electrons didn't reach self-consistency."], "structure_from_the_learned_potential": {"cubic_cell_side_angstrom": 15.154, "positions_angstrom": {"Ge": [[14.316, 6.667, 10.065], [8.553, 7.624, 2.349], [12.853, 1.449, 7.681], [8.496, 8.608, 13.687], [7.899, 1.157, 3.144], [11.746, 9.388, 0.127], [11.304, 6.958, 14.964], [5.072, 13.992, 3.132], [14.767, 11.744, 14.193], [14.307, 9.322, 2.214], [5.052, 10.213, 13.888], [14.898, 4.574, 6.836], [6.809, 12.768, 4.51], [8.317, 2.847, 5.728], [9.724, 10.52, 5.286], [3.93, 11.734, 6.047], [10.115, 4.046, 6.986], [6.663, 9.501, 10.748], [11.231, 7.371, 8.023]], "Se": [[4.821, 10.819, 11.56], [8.188, 13.106, 10.324], [12.004, 9.859, 2.437], [8.541, 3.431, 3.399], [5.757, 10.686, 4.921], [12.216, 5.75, 9.48], [8.912, 9.451, 0.799], [8.973, 12.153, 3.667]], "Te": [[13.567, 5.849, 14.826], [4.55, 7.473, 8.56], [0.116, 5.207, 12.012], [12.441, 7.755, 5.689], [6.908, 1.865, 10.342], [10.515, 2.08, 8.677], [13.922, 8.979, 11.18], [2.051, 9.982, 6.421], [9.011, 3.115, 11.522], [5.774, 7.026, 11.055], [1.733, 3.912, 14.999], [2.616, 9.781, 14.595], [12.792, 0.794, 0.621], [7.179, 14.065, 6.786], [15.026, 7.102, 3.397], [2.609, 4.89, 10.737], [14.719, 13.118, 1.261], [8.683, 15.091, 0.983], [5.344, 1.378, 3.518], [1.792, 11.828, 12.783], [0.33, 1.512, 2.721], [8.614, 10.678, 12.064], [9.883, 6.561, 12.85], [5.741, 2.657, 6.544], [2.018, 1.773, 4.934], [6.042, 7.788, 14.071], [6.521, 9.486, 8.128], [14.764, 0.399, 13.005], [12.86, 12.234, 12.492], [10.493, 5.968, 2.024], [12.597, 1.14, 11.491], [11.146, 14.252, 2.09], [14.903, 2.722, 8.628], [1.673, 13.914, 9.944], [8.939, 6.108, 8.065], [1.783, 4.487, 5.169], [3.544, 9.04, 3.107], [14.104, 10.56, 8.917], [14.451, 9.135, 14.685], [4.138, 1.485, 13.001], [3.691, 4.882, 13.373], [0.753, 6.691, 8.012], [6.226, 6.487, 1.839], [4.796, 13.987, 12.357], [4.997, 12.516, 8.365], [12.948, 14.197, 8.669], [12.337, 10.556, 5.645], [4.655, 13.746, 0.531], [12.837, 1.455, 5.048], [5.879, 5.482, 4.372], [10.653, 2.462, 14.906], [1.612, 1.302, 11.275], [10.924, 9.668, 9.239], [14.865, 13.435, 6.835], [6.339, 1.855, 14.895], [13.018, 13.795, 4.774], [2.078, 1.177, 0.542], [0.764, 11.238, 2.875], [7.557, 14.464, 12.337], [6.486, 11.682, 0.358], [4.141, 7.479, 5.378], [12.41, 3.59, 13.092], [10.903, 11.702, 14.292], [12.447, 4.594, 5.654], [3.684, 15.002, 8.342], [2.909, 13.563, 4.51], [9.219, 0.359, 5.332], [6.011, 4.104, 8.872], [2.148, 7.055, 1.81], [1.776, 10.709, 9.122], [8.463, 8.258, 4.892], [7.812, 4.003, 13.955], [9.136, 11.362, 7.754]]}}, "structure_relaxed_by_dft": {"cubic_cell_side_angstrom": 15.359, "positions_angstrom": {"Ge": [[14.541, 6.451, 10.118], [8.971, 7.865, 2.45], [12.844, 1.135, 7.623], [8.639, 8.926, 13.838], [8.306, 1.02, 3.267], [11.843, 9.644, 0.179], [11.678, 7.155, 15.158], [5.264, 14.117, 3.227], [14.994, 11.951, 14.289], [14.382, 9.838, 2.368], [5.067, 10.419, 14.024], [14.653, 4.402, 6.921], [6.921, 12.835, 4.639], [8.57, 2.773, 5.854], [9.829, 10.682, 5.51], [3.967, 11.843, 6.014], [10.148, 3.922, 7.395], [6.529, 9.76, 10.848], [11.291, 7.358, 8.258]], "Se": [[4.759, 11.171, 11.737], [8.054, 13.42, 10.544], [12.076, 10.427, 2.442], [9.004, 3.302, 3.521], [5.802, 10.759, 4.93], [12.308, 5.721, 9.72], [9.155, 9.686, 0.804], [9.147, 12.356, 3.886]], "Te": [[13.882, 6.244, 14.267], [4.635, 7.489, 8.561], [0.383, 4.542, 11.471], [12.303, 7.774, 5.818], [7.09, 2.02, 10.499], [10.62, 1.829, 8.891], [14.397, 8.709, 11.405], [2.086, 10.052, 6.279], [9.277, 3.155, 11.707], [5.844, 7.225, 11.186], [1.243, 3.718, 15.103], [2.687, 9.948, 14.852], [13.0, 1.653, 1.438], [7.227, 14.124, 6.952], [15.039, 7.709, 3.735], [2.783, 5.891, 11.668], [15.037, 13.503, 1.084], [9.033, 15.189, 1.072], [5.725, 1.324, 3.464], [1.816, 11.807, 12.842], [1.09, 0.835, 2.851], [8.538, 10.996, 12.067], [10.055, 6.852, 13.135], [6.017, 2.743, 6.571], [2.222, 2.272, 4.903], [6.175, 8.023, 14.112], [6.53, 9.569, 8.209], [15.064, 0.446, 13.562], [13.127, 12.383, 12.514], [11.022, 6.292, 2.157], [12.653, 0.723, 12.29], [11.687, 14.51, 1.475], [14.92, 2.417, 8.566], [1.381, 13.704, 10.109], [8.991, 6.054, 8.299], [0.624, 4.479, 4.638], [3.617, 8.847, 2.971], [14.411, 10.319, 9.163], [14.629, 9.405, 15.079], [4.377, 1.977, 13.252], [3.181, 5.521, 14.48], [0.414, 6.563, 7.829], [6.76, 6.613, 1.799], [4.785, 14.619, 12.648], [4.919, 12.538, 8.415], [12.905, 14.045, 8.457], [12.444, 10.497, 5.941], [4.842, 13.961, 0.605], [12.903, 1.303, 4.971], [6.222, 5.47, 4.21], [11.104, 3.05, 0.003], [1.496, 0.866, 11.517], [10.978, 9.637, 9.518], [14.893, 13.423, 6.671], [6.6, 2.165, 14.943], [13.266, 13.943, 4.469], [2.654, 1.407, 0.541], [0.733, 11.72, 2.919], [7.573, 14.766, 12.61], [6.597, 11.89, 0.212], [4.319, 7.388, 5.197], [12.579, 3.502, 13.095], [11.094, 11.838, 14.226], [12.184, 4.45, 5.807], [3.349, 14.871, 8.539], [3.054, 13.898, 4.676], [9.401, 0.221, 5.612], [6.172, 4.167, 8.947], [1.676, 7.219, 1.867], [1.839, 10.709, 9.031], [8.542, 8.453, 4.99], [8.016, 4.33, 13.964], [9.25, 11.421, 8.028]]}}, "run_times": ["melt and quench on a learned NEP in LAMMPS, and an anneal on PET-MAD-S 1.6, 6 runs (100 atoms): 1,108 to 1,295 s each on 4 vCPUs (AMD EPYC).", "r²SCAN+rVV10 relaxation in VASP, 6 runs (100 atoms): 608 to 2,190 s each on 16 vCPUs (AMD EPYC, Intel Xeon).", "r²SCAN response to a field in VASP, with no result, 2 runs: 103 to 4,425 s each on 16 vCPUs (AMD EPYC, Intel Xeon).", "r²SCAN+rVV10 elastic constants in VASP, 5 runs (100 atoms): 916 to 1,408 s each on 16 vCPUs (AMD EPYC, Intel Xeon).", "HSE06 levels in VASP, 3 runs (100 atoms): 209 to 375 s each on 16 vCPUs (AMD EPYC, Intel Xeon).", "r²SCAN optical spectrum in VASP, 3 runs (100 atoms): 430 to 522 s each on 16 vCPUs (Intel Xeon).", "r²SCAN response to a field in VASP (100 atoms): 1,775 s on 16 vCPUs (Intel Xeon).", "r²SCAN+rVV10 force constants in VASP (100 atoms): 620 s on 16 vCPUs (AMD EPYC)."]}